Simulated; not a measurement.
{"film": "amorphous In–Ti oxide (In:Ti = 5:1)", "defect": "one added H", "series": "Added H atoms in amorphous In–Ti oxide (In:Ti = 5:1), from site to site", "method": "Plane-wave PAW DFT in our DFT code, at the one k-point (¼, ¼, ¼) and at the film's own fixed lattice. r²SCAN found the structures, with the middle of a smooth cutoff at 330 eV in the searches and then at 540 eV. HSE06, DD-PBE0 and HISS are single points at those structures, at 510 eV. DD-PBE0 has 1/ε∞ = 0.24 of exact exchange, by the film's calculated ε∞, and HISS is a double range-separated hybrid. An even number of electrons was relaxed without spin, and then tested for a lower magnetic state in r²SCAN, but in the hybrids' single points only at saddles with a narrow gap, and where Ti has about a fifth or more of r²SCAN's highest filled level. \"HSE06, relaxed\" is no single point, but has each structure converged again in HSE06. At each charge DFT relaxed starting structures about the site, and for a full shell that stayed there a learned potential proposed more. The lowest form at the site was taken, which needn't be the lowest in the cell. Where hops were searched, it then settled, step by step, into any lower minimum that it reaches with its electrons kept, either over less than 0.2 eV or, if that minimum is no hop away, by a way no higher than its lowest hop. Values are for the settled form unless they say otherwise. No search was made for single electrons on one or two Ti ions, which r²SCAN may not hold. H was searched throughout one sphere, of radius 3.5 Å about an O, so its forms lie at different places. At +1 it's a hydroxyl. At −1 it was searched as H⁻ on metal, and separately as a hydroxyl beside two electrons that metals trap within 4.2 Å of the H, and a level takes the lower of those in each method unless it says otherwise. That second search mostly began by drawing two metals together as the O between them made way, or by making room for a lone pair on any Sn, Sb or Ge. It had no learned potential, hops or settling, so how fast its form arises is unknown, and charge 0 wasn't started from it. A hop moves an O or H by over 1.5 Å to another site, or changes what an H is bonded to. It keeps any trapped electrons at every minimum and saddle on its way, and in r²SCAN has a barrier back of at least 0.15 eV. Its barrier is r²SCAN's highest saddle over the start, with no zero-point energy or correction for images. Where it has several, those within 0.1 eV of that one were tested too, and some lower ones, as where its prefactor is large. Its rate adds the waiting time over any of them that lengthens the wait by a quarter or more in some method. An untested one may still be the slowest. A rate is along that one way, and counts no time in any minimum but the start. A hop's end may fall further. A single hop may be undone, so these aren't the activation energies of diffusion. Climbing-image nudged elastic bands (NEBs) ran towards the likeliest neighbouring minima. A saddle was sought at each hump, and any that converged was relaxed down both sides, until saddles, or NEBs with no hump, joined the two ends, or a few rounds had run. The lowest hops found are given, with each sort of end in turn. Rates are from harmonic transition-state theory with quantum modes and no thermal expansion, times Skodje and Truhlar's tunnelling factor for a parabolic barrier. A prefactor is one saddle's rate divided by exp(−barrier/kT), so it includes the zero-point energy, which the barrier leaves out. Every method's rate has r²SCAN's prefactor, in which any other mode within 15 cm⁻¹ of zero counts as 15. The modes are the whole cell's, at the lower cutoff. Structures and charges are r²SCAN's. A metal counts as bonded to O and to H within 2.65 and 2.45 Å for In and 2.55 and 2.3 Å for Ti. A bond to O is broken or made if it passes that by 0.15 Å on both sides. Coordinates are in Å from the O, the vacant site, the H or the middle of two H.", "film's_making": "The film is modelled by 6 cubic and periodic cells of 155 atoms, with no surface and no hydrogen of their own. They're fully oxidised (In at +3, Ti at +4), so no cation dopes them, and they have no carriers. A learned potential cooled each from a melt, at 30 K/ps from 1,900 to 700 K, at no pressure. Its cations began mixed at random, and cells so small can't show whether they would separate. 1 more of this film's cells was dropped for beginning to crystallise. r²SCAN relaxed the cells to zero pressure, though a cube keeps a shear stress, mostly of 1 to 2 GPa, and aged them: it put a vacancy (neutral, and +2) or a proton at each O, or a hydride beside each metal atom, relaxed, undid that and relaxed again, and kept forms that were over 0.04 eV lower with no O–O or metal–metal bond. A wider search can still find lower ones. A sputtered or ALD film isn't made so, and its structure may differ.", "known_errors": "A random sample of defects was repeated, across some tens of amorphous oxides of In or Sn with various other cations. At the same structures, 55 r²SCAN barriers differed in VASP by 0.04 eV (root mean square; 5% of their mean). Against the RPA at the same structures, 227 barriers differed by 14% of their mean in r²SCAN, 8% in HSE06, 7% in DD-PBE0 and 18% in HISS (root mean squares). On average r²SCAN's were 7% lower, and HISS's 7% higher. The following tests are of the same methods in amorphous In–Ga–Zn oxides, and not in this film. At 34 sites r²SCAN's search was repeated with twice the effort and another seed. Of their 50 lowest barriers, 37 stayed within 0.05 eV. The rest moved by a median of 24%, and three several-fold, mostly as the defect began in another form. At the full cutoff and with opposite finite differences, 12 hops' r²SCAN prefactors moved by 0.08 of a decade (root mean square; 20%), but the harmonic approximation itself wasn't tested. Converged again in cells eight times as large, in r²SCAN at the lower cutoff, 61 barriers moved by 0.10 eV (root mean square; 12% of their mean), and most where the defect rearranges the film widely. Nine more had saddles whose filled level lay over r²SCAN's conduction edge or within 0.3 eV of it, and at least four of those ionised. Even with their electrons kept at the defect, the nine fell by 25% on average (17% in HSE06 at those structures), and two by over 75%. ", "lab_check": "Nothing that this method gives for defects in this film has been checked against measurements. Against six measured amorphous oxides with Sn or Mg, HSE06's gaps were on average 31% too narrow, and HISS's and DD-PBE0's 12 and 15% off (root mean squares). What follows is of the same method in oxides of In, Ga and Zn alone. We found no measurement of single hops in a film, or of H⁻'s, so only H⁺'s long-range diffusion was tested. For H⁺ in crystalline In₂O₃, HSE06's diffusivity at 450 °C was 6 times the measured one, within our bar of 30 times, but its activation energy was 44% (0.21 eV) too high, which misses our bar of 25%. In amorphous InGaZnO₄, HSE06's diffusivity (a geometric mean of eight cells) was off from four measured ones by a factor of 12 (from the logarithms' root mean square), within the bar of 30, being about 12 times too low at 100 °C and 19 times too high at 400. Its activation energy was 54% (0.44 eV) over the slope through those four, which misses the bar of 25%, and the other methods' were 46 to 68% over. The search was widened after the first comparison, in which HSE06 had a factor of 14 and 61%. The four are from one study, by way of a later paper's figure, of films rich in H whose ratio we took to be 1:1:1, and don't lie on one line: deuterium's slope up to 200 °C is 0.89 eV, and H's from 300 °C is 1.29. In crystalline ZnO, where we set no bar as measured slopes disagree, HSE06's diffusivity at 300 °C was about 85 times two measured ones, which traps may lower. Models of films' anneals and transistors' drift that were built on like calculations have missed their tests against measurements.", "cell": {"atoms": "In50 Ti10 O95", "side_Å": 12.55, "film's_density_g/cm³": 6.37}, "site": "cell 3, site 111, an O that was chosen at random, apart from its cell's others", "charges": [{"charge": "+1", "start": {"hydrogen_is": "a hydroxyl", "hydrogen": [{"nearest_O_Å": 1.002, "next_O_Å": 1.62, "between_those_O_Å": 2.62, "nearest_O's_metals": "In at 2.22 Å (5 O), In at 2.22 Å (7 O), In at 2.24 Å (5 O)", "Bader_charge_e": 0.61}]}, "search": "28 relaxations at neighbouring places, 46 NEBs and 52 saddles", "hops": [{"hop": "the proton moves to another O", "saddles_on_the_way": 1, "H_moves_Å": [1.7], "film's_change": {"furthest_move": "O by 0.65 Å", "move_over_0.5_Å": "1 O", "bonds_broken": "1 In–O"}, "saddle": {"its_unstable_mode_moves_most": "H", "hydrogen": [{"nearest_O_Å": 1.21, "next_O_Å": 1.25, "between_those_O_Å": 2.46, "nearest_O's_metals": "Ti at 1.90 Å (5 O), In at 2.28 Å (6 O), In at 2.40 Å (6 O)", "Bader_charge_e": 0.61}], "atoms_within_3.5_Å_of_the_moving_H_xyz": "H 0.00 0.00 0.00; O 0.21 -0.43 -1.11; O -0.33 0.46 1.11; In -2.16 -0.85 0.89; O -0.55 -2.19 1.13; In 0.79 -0.99 2.23; O -0.12 2.20 -1.43; In -0.97 2.42 0.46; O -2.55 0.79 -0.36; In 1.71 1.18 -1.73; In -1.50 0.81 -2.26; Ti 1.16 -1.90 -1.84; O 2.54 1.54 0.25; O 2.56 -1.36 1.35; O 2.81 -0.76 -1.66", "imaginary_wavenumber_cm⁻¹": 966}, "end": {"hydrogen_is": "a hydroxyl", "hydrogen": [{"nearest_O_Å": 1.004, "next_O_Å": 1.67, "between_those_O_Å": 2.67, "nearest_O's_metals": "In at 2.20 Å (6 O), In at 2.20 Å (5 O), In at 2.35 Å (6 O)", "Bader_charge_e": 0.61}]}, "end_over_the_start_eV": {"r²SCAN": 0.74, "HSE06": 0.81, "DD-PBE0": 0.81, "HISS": 0.88, "HSE06, relaxed": 0.81}, "barrier_eV": {"r²SCAN": 0.91, "HSE06": 1.01, "DD-PBE0": 1.0, "HISS": 1.13, "HSE06, relaxed": 1.0}, "barrier's_range_across_methods": {"eV": 0.21, "percent_of_their_mean": 21}, "zero-point_change_eV": -0.15, "rates": {"100 °C": {"prefactor_THz": 2700.0, "log10_of_the_rate_per_second": {"r²SCAN": 3.1, "HSE06": 1.8, "DD-PBE0": 1.9, "HISS": 0.2, "HSE06, relaxed": 1.9}, "range_in_decades": 2.9, "H's_rate_over_D's": 2.6}, "250 °C": {"prefactor_THz": 980.0, "log10_of_the_rate_per_second": {"r²SCAN": 6.2, "HSE06": 5.3, "DD-PBE0": 5.3, "HISS": 4.1, "HSE06, relaxed": 5.3}, "range_in_decades": 2.1, "H's_rate_over_D's": 2.1}, "400 °C": {"prefactor_THz": 590.0, "log10_of_the_rate_per_second": {"r²SCAN": 7.9, "HSE06": 7.2, "DD-PBE0": 7.3, "HISS": 6.3, "HSE06, relaxed": 7.2}, "range_in_decades": 1.6, "H's_rate_over_D's": 1.9}}}, {"hop": "the proton moves to another O", "saddles_on_the_way": 2, "at_the_highest": "H turns on its O", "H_moves_Å": [3.44], "film's_change": {"furthest_move": "O by 0.55 Å", "move_over_0.5_Å": "1 O", "bonds_broken": "1 Ti–O", "bonds_made": "1 In–O"}, "saddle": {"its_unstable_mode_moves_most": "H", "hydrogen": [{"nearest_O_Å": 0.97, "next_O_Å": 2.07, "between_those_O_Å": 2.96, "nearest_O's_metals": "Ti at 1.93 Å (5 O), In at 2.28 Å (6 O)", "Bader_charge_e": 0.55}], "atoms_within_3.5_Å_of_the_moving_H_xyz": "H 0.00 0.00 0.00; O 0.86 0.24 0.39; O -1.33 -0.09 -1.58; Ti 1.84 -1.20 -0.42; In -1.17 1.81 -0.86; O 0.32 -2.30 -0.07; In -1.78 -1.95 -0.71; O -2.03 1.64 1.13; In -1.61 0.02 2.38; O -0.02 -1.30 2.64; O 0.35 2.93 0.10; In 2.20 1.98 -0.23; O 1.70 -1.17 -2.20; O 1.71 1.48 -2.21; O -2.60 -1.50 1.21; O 3.35 0.04 -0.19", "imaginary_wavenumber_cm⁻¹": 181}, "end": {"hydrogen_is": "a hydroxyl", "hydrogen": [{"nearest_O_Å": 0.979, "next_O_Å": 2.08, "between_those_O_Å": 3.05, "nearest_O's_metals": "In at 2.19 Å (6 O), In at 2.19 Å (6 O), In at 2.35 Å (6 O)", "Bader_charge_e": 0.59}]}, "end_over_the_start_eV": {"r²SCAN": 0.1, "HSE06": 0.16, "DD-PBE0": 0.15, "HISS": 0.19, "HSE06, relaxed": 0.15}, "barrier_eV": {"r²SCAN": 0.95, "HSE06": 0.98, "DD-PBE0": 0.98, "HISS": 1.01, "HSE06, relaxed": 0.99}, "barrier's_range_across_methods": {"eV": 0.06, "percent_of_their_mean": 6}, "zero-point_change_eV": -0.03, "rates": {"100 °C": {"prefactor_THz": 44.0, "log10_of_the_rate_per_second": {"r²SCAN": 0.8, "HSE06": 0.4, "DD-PBE0": 0.4, "HISS": 0.0, "HSE06, relaxed": 0.3}, "range_in_decades": 0.8, "H's_rate_over_D's": 1.2}, "250 °C": {"prefactor_THz": 44.0, "log10_of_the_rate_per_second": {"r²SCAN": 4.5, "HSE06": 4.2, "DD-PBE0": 4.2, "HISS": 3.9, "HSE06, relaxed": 4.1}, "range_in_decades": 0.6, "H's_rate_over_D's": 1.1}, "400 °C": {"prefactor_THz": 45.0, "log10_of_the_rate_per_second": {"r²SCAN": 6.6, "HSE06": 6.3, "DD-PBE0": 6.3, "HISS": 6.1, "HSE06, relaxed": 6.3}, "range_in_decades": 0.5, "H's_rate_over_D's": 1.1}}}, {"hop": "the proton moves to another O", "saddles_on_the_way": 2, "at_the_highest": "H turns on its O", "H_moves_Å": [3.06], "film's_change": {"furthest_move": "In by 0.44 Å", "bonds_made": "1 In–O"}, "saddle": {"its_unstable_mode_moves_most": "H", "hydrogen": [{"nearest_O_Å": 0.962, "next_O_Å": 2.18, "between_those_O_Å": 2.72, "nearest_O's_metals": "In at 2.13 Å (5 O), In at 2.16 Å (5 O)", "Bader_charge_e": 0.53}], "atoms_within_3.5_Å_of_the_moving_H_xyz": "H 0.00 0.00 0.00; O -0.93 0.01 -0.26; O 0.78 -1.98 0.44; In 0.65 1.79 1.11; O 2.04 1.03 -0.10; In -0.65 -1.94 -1.14; In 2.57 -0.99 -0.24; In -2.38 1.55 -0.48; O -0.78 1.26 2.48; O -0.53 -0.84 -2.95; O -0.95 2.96 0.36; O -0.16 1.86 -2.60; O 2.08 -0.94 -2.41; Ti 0.82 0.49 -3.21; Ti 0.03 -2.81 2.07", "imaginary_wavenumber_cm⁻¹": 640}, "end": {"hydrogen_is": "a hydroxyl", "hydrogen": [{"nearest_O_Å": 0.975, "next_O_Å": 2.0, "between_those_O_Å": 2.68, "nearest_O's_metals": "Ti at 2.16 Å (5 O), In at 2.18 Å (5 O), In at 2.57 Å (6 O)", "Bader_charge_e": 0.56}]}, "end_over_the_start_eV": {"r²SCAN": 0.55, "HSE06": 0.57, "DD-PBE0": 0.57, "HISS": 0.6, "HSE06, relaxed": 0.57}, "barrier_eV": {"r²SCAN": 0.99, "HSE06": 0.98, "DD-PBE0": 0.98, "HISS": 0.96, "HSE06, relaxed": 0.96}, "barrier's_range_across_methods": {"eV": 0.03, "percent_of_their_mean": 3}, "zero-point_change_eV": -0.03, "other_saddles_that_slow_it": [{"over_r²SCAN's_highest_eV": {"r²SCAN": -0.18, "HSE06": -0.09, "DD-PBE0": -0.09, "HISS": 0.04}, "imaginary_wavenumber_cm⁻¹": 1017, "zero-point_change_eV": -0.15, "prefactor_THz": {"100 °C": 3600.0, "250 °C": 1000.0, "400 °C": 540.0}}], "rates": {"100 °C": {"prefactor_THz": 92.0, "log10_of_the_rate_per_second": {"r²SCAN": 0.6, "HSE06": 0.8, "DD-PBE0": 0.8, "HISS": 1.0, "HSE06, relaxed": 0.9}, "range_in_decades": 0.4, "H's_rate_over_D's": 1.5}, "250 °C": {"prefactor_THz": 92.0, "log10_of_the_rate_per_second": {"r²SCAN": 4.4, "HSE06": 4.6, "DD-PBE0": 4.6, "HISS": 4.6, "HSE06, relaxed": 4.7}, "range_in_decades": 0.3, "H's_rate_over_D's": 1.3}, "400 °C": {"prefactor_THz": 97.0, "log10_of_the_rate_per_second": {"r²SCAN": 6.6, "HSE06": 6.7, "DD-PBE0": 6.7, "HISS": 6.7, "HSE06, relaxed": 6.7}, "range_in_decades": 0.2, "H's_rate_over_D's": 1.3}}, "notes": ["Its rates, and H's over D's (in r²SCAN), count the other saddle given too, while the barrier and the prefactor beside them are those of r²SCAN's highest alone. A height over it is from single points at both saddles, as the search left them, with spin tested only at a narrow gap. Relaxed HSE06 takes HSE06's."]}], "notes": ["It also shifts to and from a neighbouring place, over less than 0.2 eV and with too low a barrier back to count as a hop."]}, {"charge": "−1", "start": {"hydrogen_is": "H on metal", "hydrogen": [{"nearest_O_Å": 2.202, "its_metals": "In at 1.75 Å (4 O), In at 2.14 Å (5 O)", "Bader_charge_e": -0.42}]}, "search": "22 relaxations at neighbouring places, 13 NEBs and 20 saddles", "ionising": "It can give electrons to the conduction band, as it becomes a hydroxyl. In r²SCAN the lowest such way found has its top 0.45 eV over the start. That is only an upper bound, and has no rate, since the band lies well over its true edge at this k-point.", "hops": [{"hop": "H moves among the metals, but ends on the same ones", "saddles_on_the_way": 1, "H_moves_Å": [1.71], "film's_change": {"furthest_move": "O by 1.44 Å", "move_over_0.5_Å": "4 O and 1 In", "bonds_broken": "4 In–O", "bonds_made": "4 In–O"}, "saddle": {"its_unstable_mode_moves_most": "O", "hydrogen": [{"nearest_O_Å": 2.17, "its_metals": "In at 1.76 Å (4 O), In at 1.87 Å (4 O)", "Bader_charge_e": -0.4}], "moving_O's_metals": "Ti at 1.84 Å (5 O), In at 2.22 Å (4 O), In at 2.49 Å (6 O)", "atoms_within_3.5_Å_of_the_moving_O_xyz": "O 0.00 0.00 0.00; Ti -1.03 -1.20 0.95; In 1.68 0.56 -1.34; In 1.44 0.47 1.98; H 0.43 0.46 -2.57; O -0.48 -0.46 2.57; In -1.35 -0.04 -2.31; O 2.78 0.31 0.31; O -2.70 -0.46 0.94; O -1.68 1.85 -1.59; O 1.29 -2.67 0.40; O -1.43 -2.66 -0.59; In -0.40 3.08 -0.46; O 1.48 2.65 -1.15", "imaginary_wavenumber_cm⁻¹": 133}, "end": {"hydrogen_is": "H on metal", "hydrogen": [{"nearest_O_Å": 2.377, "its_metals": "In at 1.80 Å (4 O), In at 1.99 Å (5 O)", "Bader_charge_e": -0.42}]}, "end_over_the_start_eV": {"r²SCAN": -0.44, "HSE06": -0.43, "DD-PBE0": -0.42, "HISS": -0.45, "HSE06, relaxed": -0.43}, "barrier_eV": {"r²SCAN": 0.29, "HSE06": 0.33, "DD-PBE0": 0.33, "HISS": 0.38, "HSE06, relaxed": 0.34}, "barrier's_range_across_methods": {"eV": 0.08, "percent_of_their_mean": 25}, "zero-point_change_eV": -0.01, "rates": {"100 °C": {"prefactor_THz": 4.0, "log10_of_the_rate_per_second": {"r²SCAN": 8.7, "HSE06": 8.1, "DD-PBE0": 8.1, "HISS": 7.5, "HSE06, relaxed": 8.0}, "range_in_decades": 1.1, "H's_rate_over_D's": 0.9}, "250 °C": {"prefactor_THz": 4.3, "log10_of_the_rate_per_second": {"r²SCAN": 9.8, "HSE06": 9.4, "DD-PBE0": 9.4, "HISS": 9.0, "HSE06, relaxed": 9.3}, "range_in_decades": 0.8, "H's_rate_over_D's": 0.9}, "400 °C": {"prefactor_THz": 4.4, "log10_of_the_rate_per_second": {"r²SCAN": 10.5, "HSE06": 10.2, "DD-PBE0": 10.2, "HISS": 9.8, "HSE06, relaxed": 10.1}, "range_in_decades": 0.6, "H's_rate_over_D's": 1.0}}}, {"hop": "H moves among the metals", "saddles_on_the_way": 1, "H_moves_Å": [1.85], "film's_change": {"furthest_move": "O by 1.42 Å", "move_over_0.5_Å": "2 O", "bonds_broken": "2 In–O", "bonds_made": "3 In–O"}, "saddle": {"its_unstable_mode_moves_most": "O", "hydrogen": [{"nearest_O_Å": 2.376, "its_metals": "In at 1.73 Å (4 O)", "Bader_charge_e": -0.38}], "moving_O's_metals": "In at 2.04 Å (5 O), In at 2.22 Å (4 O), In at 2.31 Å (6 O)", "atoms_within_3.5_Å_of_the_moving_O_xyz": "O 0.00 0.00 0.00; In -1.94 0.59 -0.21; In 0.11 -1.84 -1.25; In 1.86 0.88 1.06; O 1.18 -2.41 0.36; H -0.78 -0.95 -2.44; O 1.57 2.23 -0.56; In 0.04 -1.93 2.08; O 1.58 -0.63 2.42; O -1.52 2.49 0.92; In 1.22 1.39 -2.53; O -1.70 -2.94 -0.60; O 0.93 2.39 2.31", "imaginary_wavenumber_cm⁻¹": 104}, "end": {"hydrogen_is": "H on metal", "hydrogen": [{"nearest_O_Å": 2.48, "its_metals": "In at 1.80 Å (4 O), In at 2.07 Å (5 O)", "Bader_charge_e": -0.42}]}, "end_over_the_start_eV": {"r²SCAN": 0.06, "HSE06": 0.19, "DD-PBE0": 0.18, "HISS": 0.34, "HSE06, relaxed": 0.15}, "barrier_eV": {"r²SCAN": 0.31, "HSE06": 0.38, "DD-PBE0": 0.37, "HISS": 0.47, "HSE06, relaxed": 0.35}, "barrier's_range_across_methods": {"eV": 0.16, "percent_of_their_mean": 43}, "zero-point_change_eV": -0.05, "rates": {"100 °C": {"prefactor_THz": 46.0, "log10_of_the_rate_per_second": {"r²SCAN": 9.5, "HSE06": 8.6, "DD-PBE0": 8.7, "HISS": 7.4, "HSE06, relaxed": 8.9}, "range_in_decades": 2.2, "H's_rate_over_D's": 1.1}, "250 °C": {"prefactor_THz": 40.0, "log10_of_the_rate_per_second": {"r²SCAN": 10.6, "HSE06": 10.0, "DD-PBE0": 10.1, "HISS": 9.1, "HSE06, relaxed": 10.2}, "range_in_decades": 1.5, "H's_rate_over_D's": 1.1}, "400 °C": {"prefactor_THz": 37.0, "log10_of_the_rate_per_second": {"r²SCAN": 11.3, "HSE06": 10.8, "DD-PBE0": 10.8, "HISS": 10.1, "HSE06, relaxed": 11.0}, "range_in_decades": 1.2, "H's_rate_over_D's": 1.1}}}]}], "note_on_the_runs": "A run of rough relaxations has up to four, with the time of all and the steps of the longest.", "run_times": ["rough r²SCAN relaxations of a search, in our DFT code, 14 runs (156 atoms): 206 to 2,017 s each on 4 vCPUs (AMD EPYC, Intel Xeon).", "rough r²SCAN bands, with their saddles and descents, in our DFT code, 59 runs (156 atoms): 181 to 4,782 s each on 4 vCPUs (AMD EPYC, Intel Xeon).", "r²SCAN saddle search and single point, in our DFT code, 6 runs (156 atoms): 281 to 945 s each on 8 vCPUs (AMD EPYC, Intel Xeon).", "single points in HSE06, DD-PBE0, HISS, with the search for lower states, in our DFT code, 10 runs (156 atoms): 43 to 89 s each on one H100.", "HSE06 saddle search and single point, in our DFT code, 5 runs (156 atoms): 28 to 97 s each on one H100.", "r²SCAN relaxation and single point, in our DFT code, 5 runs (156 atoms): 192 to 1,040 s each on 8 vCPUs (AMD EPYC, Intel Xeon).", "HSE06 relaxation and single point, in our DFT code, 5 runs (156 atoms): 23 to 33 s each on one H100.", "the whole cell's rough r²SCAN force constants, by finite differences, in our DFT code, 9 runs (156 atoms): 152 to 230 s each on one H100.", "single points in r²SCAN, HSE06, DD-PBE0, HISS, with the search for lower states, in our DFT code, 4 runs (156 atoms): 45 to 60 s each on one H100."]}